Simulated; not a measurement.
{"formula": "Tl2Hg3Se4", "space_group": "C2/c", "property": "the gap in a hybrid made for molecules, with unscreened exchange at long range", "method": {"name": "a long-range corrected hybrid, starting from the crystal as relaxed in r²SCAN+rVV10", "program": "dft", "settings": {"hybrid": "LC-wPBE"}, "run_in": "LC-ωPBE", "as_run": ["The DFT code calculated the crystal as relaxed in r²SCAN+rVV10, with no atom moved, in LC-ωPBE, which has no exact exchange at short range and 100% at long range, on PBE."], "in_general": "CAM-B3LYP (Yanai et al., 2004) and LC-ωPBE (Vydrov and Scuseria, 2006) lack a crystal's screening. Spin–orbit coupling and zero-point motion are left out. Allowing for those, in our tests CAM-B3LYP's gaps were 1 to 3 eV too wide in semiconductors and main-group oxides, and LC-ωPBE's 4 to 5, reaching 5 and 7 with partly filled d shells. CAM-B3LYP was within about 1 eV in alkali halides and alkaline-earth fluorides. The DFT code gives the levels and the moments. Our own scripts find the band edges, taking levels between the k-mesh's points from a like hybrid of shorter range.", "caveats": ["Spin–orbit coupling, which is left out, may narrow this gap. In our tests on 202 insulators with thallium, pooled over methods from PBE and r²SCAN to hybrids and G₀W₀, it took 0.15 eV off the gap in the median, and up to 1.0."]}, "notes": ["The DFT code calculated the crystal as relaxed in r²SCAN+rVV10, with no atom moved, in LC-ωPBE, which has no exact exchange at short range and 100% at long range, on PBE."], "values": {"band_gap_by_LC-ωPBE_in_eV": 6.11}, "structure": {"cell": {"a": 12.01, "b": 6.972, "c": 13.282, "beta": 116.2}, "sites": [["Tl", "8f", 0.1661, 0.0861, 0.0472], ["Hg", "4e", 0, 0.1349, 0.25], ["Hg", "8f", 0.0572, 0.3802, 0.6528], ["Se", "8f", 0.0987, 0.3597, 0.4325], ["Se", "8f", 0.1839, 0.1026, 0.7624]], "relaxed_in": "r²SCAN+rVV10", "starting_structure": "a measured one from the Crystallography Open Database"}, "notes_on_the_results": {"notes": ["Band gap (LC-ωPBE): 6.11 eV, indirect, from a point near k = (0.87, 0.32, −0.32) to Γ. The least direct gap is 6.21 eV, at the zone-boundary point k = (0.5, 0.5, 0). Spin–orbit coupling, which is left out, may narrow this gap. In our tests on 202 insulators with thallium, pooled over methods from PBE and r²SCAN to hybrids and G₀W₀, it took 0.15 eV off the gap in the median, and up to 1.0. r²SCAN+rVV10's own gap is 1.35 eV, and its least direct gap is 1.42 eV. Here k is in the reciprocal axes of the conventional cell."]}, "run_times": {"this_calculation": ["LC-ωPBE single point (18 atoms, 32 k-points): 2.1 min on 32 vCPUs (AMD EPYC).", "The DFT code, double-range-separated hybrid single point with band energies (18 atoms, 32 k-points, bands at 5 k-points): 2.7 min on 32 vCPUs (AMD EPYC).", "Together these used 2.6 vCPU-hours."]}}